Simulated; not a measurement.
{"formula": "Ta3Cr3C", "space_group": "Fd-3m", "property": "surface energy and work function", "of": {"face": "(1 1 0)", "terminations": ["half a plane of Cr, with 2 Ta at 0.28 Å beneath it as cut", "half a plane of Cr, with Ta2Cr3C at 1.28 Å beneath it as cut"]}, "method": {"name": "r²SCAN on a slab", "program": "dft", "known_error": "In our r²SCAN tests, work functions were 0.2 eV too low on average and up to 0.7 (37 faces of 16 crystals), and five elements' mean surface energies within 21% of measurement; compounds' are untested."}, "notes": ["The slab has no spin, so any moment that Cr would take up at the face is left out.", "The surface stress is rough: in our test on one face of a metal, it went from 0.8 to 1.9 N/m with the mesh and the thickness.", "The cut leaves half of one plane on each side, and a face that ends in a whole plane can have very different values.", "The cut breaks 23.7 Ta–Cr (2.78 to 2.92 Å), 21.6 Ta–Ta (3.01 to 3.12 Å), 10.8 Cr–Cr (2.45 to 2.55 Å) and 6.5 Ta–C (2.17 Å) bonds per nm², for the two new faces together.", "The slab's two sides differ, so its energy and stress are their means, and any pair of numbers is in the order of the terminations.", "The slab is bare and stoichiometric. A learned potential (PET-OMat) chose its cut and starting positions, from which r²SCAN relaxed it, with its middle held. A reconstruction may have been missed, and no other thickness was tried.", "The values leave out spin–orbit coupling.", "The remaining notes are on the crystal's structure and ground state.", "r²SCAN puts the magnetic metals Cr, Fe and Co too low in energy beside many of their compounds, so one that has been made can seem unstable, most of all where that element is among its competing phases."], "structure": {"origin_choice": 2, "cell": {"a": 11.453}, "sites": [["Ta", "48f", 0.4326, 0.125, 0.125], ["Cr", "16c", 0, 0, 0], ["Cr", "32e", 0.2038, 0.2038, 0.2038], ["C", "16d", 0.5, 0.5, 0.5]], "relaxed_in": "r²SCAN", "starting_structure": "a guess, made by putting other elements into a known structure and scaling its cell", "slab": {"atoms": 84, "thickness_A": 12.1, "surface_cell": {"a": 8.1, "b": 11.45, "gamma": 90.0}}}, "values": {"mean_surface_energy_J_per_m2": 3.41, "work_function_eV": [4.02, 4.08], "mean_tensile_surface_stress_averaged_over_directions_N_per_m": 2.8, "outer_atoms_move_out_from_slab_middle_A": [{"Cr": -0.09}, {"Cr": -0.07}]}, "ground_state": {"method": "r²SCAN", "program": "dft", "energy_above_hull_meV_per_atom": 92, "magnetic_order": "none"}, "notes_on_the_results": {"notes": ["Relaxing forms new Cr–Cr bonds of 1.82 Å in place of severed ones.", "Another cut of this face gives 3.42 J/m², as the mean of its two sides."]}, "run_times": {"this_property": ["The learned potential PET-OMat, first guess at the structure, which DFT may not use (28 atoms): 10 s on 4 vCPUs (AMD EPYC).", "The learned potential PET-OMat, screening and relaxations of candidate slabs, 4 runs: from 81 s (at most 112 atoms, 1 face) to 4.3 min (at most 112 atoms, 6 faces) on 16 vCPUs, summing to 12 min.", "r²SCAN relaxation in a fixed cell, 6 runs (cell with vacuum): from 35 s (56 atoms, 25 k-points, 6 steps) to 7.5 min (84 atoms, 20 k-points, 16 steps) on 16 vCPUs (AMD EPYC), summing to 16 min.", "r²SCAN single point, 9 runs: from 31 s (56 atoms, 49 k-points, cell with vacuum) to 2.8 min (84 atoms, 35 k-points, cell with vacuum) on 16 vCPUs, summing to 11 min.", "Together these used 10 vCPU-hours.", "These runs were for 6 cuts of its faces together."]}}